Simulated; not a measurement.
{"formula": "Ca2GeO4", "space_group": "P2_1/c", "property": "effective masses", "method": {"name": "r²SCAN without spin–orbit coupling or phonons, as the bare bands' conductivity masses, averaged over each edge's carriers at 300 K", "program": "The DFT code and BoltzTraP2 26.3.1", "known_error": "We have no test on bands as narrow as its holes', whose masses depend strongly on the functional, and whose real carriers often hop as small polarons, while in our tests the electrons' masses of 12 semiconductors were 8% off HSE06's."}, "notes": ["A carrier's mass is the harmonic mean over directions.", "The distance to the next band is the least at one k-point, among the states within 0.1 eV of the edge.", "Values are capped at 50 mₑ. A heavier mass is only rough, and the interpolation's noise can make it far too light.", "The remaining notes are on the crystal's structure and ground state.", "The gap in r²SCAN is typically 20 to 30% too narrow, by our tests."], "structure": {"cell": {"a": 5.653, "b": 6.886, "c": 10.444, "beta": 116.07}, "sites": [["Ca", "4e", 0.0066, -0.0008, 0.2952], ["Ca", "4e", 0.2828, 0.6519, 0.5641], ["Ge", "4e", 0.3587, 0.2162, 0.5821], ["O", "4e", 0.1399, 0.1613, 0.1352], ["O", "4e", 0.2662, 0.5247, 0.0485], ["O", "4e", 0.2921, 0.1564, 0.9224], ["O", "4e", 0.3093, 0.7407, 0.7946]], "relaxed_in": "r²SCAN", "starting_structure": "a guess, made by putting other elements into another crystal's structure, and relaxing or resizing it with learned potentials"}, "values": {"electron_mass_mₑ": 0.46, "electron_masses_by_direction_mₑ": {"at 4° from the normal to the bc plane": 0.45, "along b": 0.46, "at 4° from c": 0.47}, "electron_density_of_states_mass_mₑ": 0.45, "effective_density_of_conduction_states_at_300_K_per_cm3": 7.6e+18, "conduction_bottom_at": "Γ", "distance_to_the_next_conduction_band_eV": 1.33, "hole_mass_mₑ": 5.5, "hole_masses_by_direction_mₑ": {"along a": 2.1, "along b": 20, "normal to the ab plane": "over 50"}, "hole_density_of_states_mass_mₑ": 9.7, "effective_density_of_valence_states_at_300_K_per_cm3": 7.6e+20, "valence_top_at": "Γ", "distance_to_the_next_valence_band_eV": 0.0}, "ground_state": {"method": "r²SCAN", "program": "dft", "energy_above_hull_meV_per_atom": 42, "magnetic_order": "none"}, "notes_on_the_results": {"notes": ["Holes, whose edge lies at Γ: 2.06 mₑ along a, 20.0 along b and 180 normal to the ab plane, with a harmonic mean of 5.55. Their density-of-states mass, with all bands and valleys, is 9.73 mₑ. At the edge's own wavevector, the next band lies 0.02 eV lower. Among the states within 0.1 eV of the edge, that vertical distance falls to zero.", "The remaining notes are on the crystal's structure and ground state.", "The crystal lies 42 meV per atom above another structure of this formula, a measured one (COD 2104154) in space group Pnma."]}, "run_times": {"this_property": ["r²SCAN single point with band energies, 5 runs (28 atoms, 30 k-points): from 16 s (bands at 52 k-points) to 36 s (bands at 320 k-points) on 16 vCPUs (AMD EPYC), summing to 2.4 min.", "BoltzTraP2, band interpolation and Boltzmann transport (28 atoms, 6 bands, 358 irreducible k-points): 6 s on 4 vCPUs (AMD EPYC).", "Together these used 39 vCPU-minutes."]}}